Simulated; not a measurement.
{"formula": "Ba3SnNb2O9", "space_group": "P-3m1", "property": "band gap under pressure", "method": {"name": "r²SCAN, from cells of slightly less and more volume with the shape and atoms relaxed, at 0 K", "program": "dft", "known_error": "In our tests of r²SCAN on nine mostly stiff crystals without moments, the gap's dE/d ln V was on average 1.0 eV from the measured one and its dE/dP 7 meV per GPa, though a soft crystal's error per GPa can be many times that."}, "notes": ["The slopes leave out spin–orbit coupling, which can change them.", "The remaining notes are on the crystal's structure and ground state.", "The gap in r²SCAN is typically 20 to 30% too narrow, by our tests."], "values": {"gap_slope_with_pressure_meV_per_GPa": -121, "gap_slope_with_log_volume_eV": 12.4, "least_direct_gap_slope_with_log_volume_eV": 12.4, "hydrostatic_bulk_modulus_GPa": 103}, "structure": {"cell": {"a": 5.915, "c": 7.655}, "sites": [["Ba", "1a", 0, 0, 0], ["Ba", "2d", "1/3", "2/3", 0.3035], ["Sn", "1b", 0, 0, 0.5], ["Nb", "2d", "1/3", "2/3", 0.8342], ["O", "3e", 0.5, 0, 0], ["O", "6i", 0.1746, 0.8254, 0.7045]], "relaxed_in": "r²SCAN", "starting_structure": "a calculated one from the Alexandria database"}, "ground_state": {"method": "r²SCAN", "program": "dft", "energy_above_hull_meV_per_atom": 123, "band_gap_eV": 1.36, "band_gap_with_spin_orbit_eV": 1.34, "magnetic_order": "none"}, "notes_on_the_results": {"notes": ["With 2% less and more volume (steps of 0.02 in ln V), and the shape and atoms relaxed, the pressure changes by +2.18 and −1.92 GPa, which is a bulk modulus of 103 GPa. Each 1% of volume changes a by 0.26% and c by 0.49%.", "The r²SCAN gap changes by −249 meV when squeezed and by +246 meV when stretched, so dE/d ln V is 12.37 eV and dE/dP is −120.7 meV per GPa.", "The gap stays direct, so the least direct gap has nearly the same slope."]}, "run_times": {"this_property": ["r²SCAN relaxation in a fixed cell, 5 runs (15 atoms, 240 k-points): from 8 s (3 steps) to 18 s (5 steps) on 16 vCPUs (AMD EPYC), summing to 64 s.", "r²SCAN single point with band energies, 3 runs (15 atoms, 48 k-points, bands at 36 k-points): 11 to 13 s each on 4 vCPUs, summing to 37 s.", "Together these used 20 vCPU-minutes."]}}